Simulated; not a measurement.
{"step": "CH3O* → HCHO* + H*", "face": "Ni₂Al₃(10-11)", "about": "Part of a network of reactions for the thermal atomic layer deposition of Ni2Al3 on itself. The slab was cut from the crystal at rev-vdW-DF2's lattice (a = 4.023, c = 4.895 Å), and is 8.5 Å thick, with its lowest 56% of atoms held and Al outermost. In rev-vdW-DF2 it had the lowest surface energy of 27 endings of 9 low-index faces that aren't polar, each in its smallest cell, at chemical potentials midway between those of the film's equilibria with its two neighbouring solids. In rev-vdW-DF2's tests of this slab with Cl, CO and an adatom, a finer k-mesh than the energies' moved an energy of adsorption by up to 0.01 eV (0.9%), a wider cell (where the site was the same) by 0.01 eV (0.9%), and more held layers by 0.04 eV (2.9%), where the percentages are of those energies' mean size.", "method": "Plane-wave PAW DFT in our DFT code. rev-vdW-DF2 made the structures and vibrations, from starts that learned potentials proposed, and r²SCAN+rVV10, optB88-vdW and RPBE are single points on those structures. optB88-vdW is close kin to rev-vdW-DF2, so their agreement shows little, and RPBE has no dispersion, so it binds large fragments too weakly. A star marks what is adsorbed. Each fragment is alone in its cell on a clean face, where a film that grows is crowded and rough. Energies are electronic, with no zero-point energy unless they say so. The slab is Al60Ni30, with its lowest 50 atoms held, in a cell of 1.21 nm² by 25 Å, with a dipole correction. Its k-mesh is 2×2 shifted for structures and 3×3 for energies, which are extrapolated from a Gaussian smearing of 0.2 eV. Each energy had a search for lower electronic states. rev-vdW-DF2's also tested for a magnet, and the other methods have spin only where it found one. Wavenumbers are with the slab held still, so by the reduced mass the stretch of a bond to one of its atoms is too low, by up to about half where that atom is much the lighter. Reactants and products are each at their lowest found, and apart, from runs that aren't among those timed here. Atoms count as bonded within 1.22 times the sum of their covalent radii plus 0.1 Å, and hollows of different stacking aren't told apart.", "search": "The learned potential PET-MAD began 18 scans and 40 guesses with the bonds half made, and refined the lowest, which it also tried at 24 other places. Another learned potential climbed from 32 copies of the lowest tops. DFT tried 4 of the lowest paths, and a lower one may exist. Moves between sites and conformers are taken to be faster than the step. One calculator jumped between all these structures, which is the likely cause of any warning on its trajectory's energy.", "known_errors": ["Against 15 barriers of small molecules on Ru, Rh, Ir and NiAl, derived from measurements (three are those of functionals that match molecular beams, one of them RPBE), the mean absolute error was 0.41 eV (46% of the mean size) in rev-vdW-DF2, 0.50 (55%) in r²SCAN+rVV10, 0.35 (39%) in optB88-vdW and 0.16 (18%) in RPBE. On average rev-vdW-DF2 put the 7 from the gas 0.56 eV (77%) too low, the 5 splittings on the surface 0.29 eV (31%) too low and the 3 recombinations 0.28 eV (22%) too high. In rev-vdW-DF2, 29 differences between them of over 0.2 eV (0.87 on average) were 58% off, and 86% had the right sign. So rev-vdW-DF2 missed our pass mark (0.2 eV and 25%, with differences under 50% off and 85% right in sign). RPBE met it. Trends between faces are barely tested. No measured case had a halogen, a precursor or a large ligand, or was on Mo or a silicide.", "A random 162 steps were searched again on PET-MAD alone, about three times as hard and from another seed. In rev-vdW-DF2 its top was over 0.1 eV lower (about 14% of a typical barrier) in 24, and that much higher in 11. Only 10 of the lower ones were converged saddles that lead to the products, and those were at most 0.5 eV lower.", "As a test of the program alone, VASP made r²SCAN+rVV10 single points on the same structures for 1099 steps of smaller fragments without spin. Its barriers differed from our DFT code's by a mean 0.004 eV (0.6% of their mean size), and by at most 0.03."], "outcome": "The top is a saddle that was converged on DFT's forces, with a negative curvature along its mode. DFT relaxations from its two sides gave the structures before and after it. Those could stop at 0.05 eV/Å, so either may be a shelf and no true minimum. The saddle's mode hardly changes the reacting C–H distance, so it's mainly another motion, such as a turn, a slide or an approach to the slab.", "top_above_the_reactants_eV": {"rev-vdW-DF2": 1.63, "r²SCAN+rVV10": 1.65, "optB88-vdW": 1.59, "RPBE": 1.62, "range": "0.06 eV, 4% of their mean size (0.06 eV without RPBE)"}, "reaction_energy_eV": {"rev-vdW-DF2": 0.11, "r²SCAN+rVV10": 0.13, "optB88-vdW": 0.05, "RPBE": 0.21, "range": "0.16 eV, 128% of their mean size (0.08 eV without RPBE)", "signs": "agree"}, "rates": {"about": "By transition-state theory, at kT/h over the highest in free energy of the top and the two sides, with no tunnelling, diffusion or count of equivalent paths. Where two fragments meet, a constant is per site, and is to be multiplied by both coverages. The adsorbate's atoms vibrate harmonically on a rigid slab, with imaginary modes and those under 50 cm⁻¹ raised to that, which understates the entropy of what is loosely bound.", "°C": [200, 300, 400], "forward": {"rev-vdW-DF2_zero_point_change_to_the_top_eV": -0.19, "rev-vdW-DF2_prefactor_over_the_top_at_300_°C_per_s": "4.9e+12", "log10_rate_constant_per_s": {"rev-vdW-DF2": [-2.7, 0.0, 2.0], "r²SCAN+rVV10": [-3.0, -0.2, 1.8], "optB88-vdW": [-2.4, 0.3, 2.2], "RPBE": [-2.6, 0.1, 2.1], "range": [0.6, 0.5, 0.4], "range_without_RPBE": [0.6, 0.5, 0.4]}}, "backward": {"rev-vdW-DF2_zero_point_change_to_the_top_eV": -0.04, "rev-vdW-DF2_prefactor_over_the_top_at_300_°C_per_s": "3.2e+13", "log10_rate_constant_per_s": {"rev-vdW-DF2": [-2.3, 0.5, 2.5], "r²SCAN+rVV10": [-2.4, 0.4, 2.4], "optB88-vdW": [-2.7, 0.2, 2.2], "RPBE": [-1.2, 1.4, 3.3], "range": [1.5, 1.2, 1.1], "range_without_RPBE": [0.4, 0.3, 0.3]}}}, "in_rev-vdW-DF2": {"apart": {"CH3O*": "O to 2 Al", "HCHO*": "C to 1 Al; O to 2 Al", "H*": "H to 1 Al"}, "along_the_path": {"before": {"eV_against_the_top_on_the_structures_mesh": -1.3, "parting_C1–H4_Å": 1.12, "bonded": "O to 1 Al"}, "top": {"eV_against_the_top_on_the_structures_mesh": 0.0, "parting_C1–H4_Å": 2.89, "bonded": "H to 1 Al; O to 1 Al"}, "after": {"eV_against_the_top_on_the_structures_mesh": -0.77, "parting_C1–H4_Å": 3.56, "bonded": "C to 1 Al; H to 1 Al; O to 1 Al"}}, "at_the_top": {"bonds_to_the_slab_Å": {"H4–Al(s)": [1.62], "O5–Al(s)": [1.86]}, "own_bonds_Å": {"C1–H2": 1.1, "C1–H3": 1.1, "C1–O5": 1.28}, "bader_charge_e": -1.24, "bader_charges_e": {"C1": 0.68, "H2": 0.04, "H3": 0.05, "H4": -0.71, "O5": -1.31}, "work_function_eV": {"clean": 3.87, "with_it": 3.87}, "moment_of_the_cell_μB": 0.44, "largest_move_of_a_slab_atom_Å": 0.27, "wavenumbers_cm-1": "79i 89 192 204 294 368 437 498 782 1177 1302 1486 1701 2962 3079", "structure_Å": "C1 0.00 0.00 2.75; H2 0.96 -0.43 2.45; H3 -0.41 -0.20 3.75; H4 2.32 1.46 1.83; O5 -0.62 0.82 1.99; Al(s) 2.39 1.61 0.22; Al(s) -0.50 0.82 0.14"}}, "run_times": ["a search for a fragment's poses with the learned potential PET-MAD (95 atoms): 315 s on 16 vCPUs (Intel Xeon).", "a search for a step's saddles with the learned potential PET-MAD (95 atoms): 1,503 s on 16 vCPUs (AMD EPYC).", "rev-vdW-DF2 search for a saddle and its ends in our DFT code, with the learned potential PET-MAD choosing the steps, 2 runs (95 atoms): 712 to 930 s each on 16 vCPUs (AMD EPYC, Intel Xeon).", "rev-vdW-DF2 relaxation of a slab in our DFT code (90 atoms): 31 s on 16 vCPUs (AMD EPYC).", "rev-vdW-DF2 single point on a slab in our DFT code, with a search for lower electronic states, 3 runs (90 to 95 atoms): 43 to 650 s each on 16 vCPUs (AMD EPYC, Intel Xeon).", "r²SCAN+rVV10 single point on a slab in our DFT code, with a search for lower electronic states, 2 runs (90 to 95 atoms): 135 to 620 s each on 16 vCPUs (AMD EPYC, Intel Xeon).", "optB88-vdW single point on a slab in our DFT code, with a search for lower electronic states, 2 runs (90 to 95 atoms): 32 to 1,050 s each on 16 vCPUs (AMD EPYC, Intel Xeon).", "RPBE single point on a slab in our DFT code, with a search for lower electronic states, 2 runs (90 to 95 atoms): 42 to 118 s each on 16 vCPUs (AMD EPYC).", "searches for saddles and their ends with a learned potential, and not DFT (95 atoms): 33 s on one shared H100.", "rev-vdW-DF2 force constants of an adsorbate by finite differences in our DFT code (95 atoms): 390 s on 16 vCPUs (AMD EPYC)."]}